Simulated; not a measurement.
{"formula": "Rb2ZrBr2Cl4", "space_group": "I4/mmm", "property": "spin–orbit splittings at the band edges", "method": {"name": "r²SCAN with spin–orbit coupling", "program": "dft", "known_error": "In our tests on 11 semiconductors with no atom heavier than tellurium, r²SCAN's split-off energies were typically 5% under the measured ones (in Carrier and Wei, arXiv:cond-mat/0403409), while its gaps are usually too narrow, and its spin splittings have had only one test against measurement (Sakano et al., arXiv:1205.3005)."}, "notes": ["The bands, and so the gap, were made self-consistent with spin–orbit coupling, with no atom moved.", "The crystal has an inversion, which with time reversal keeps every level twofold, so no band's spins are split.", "The remaining notes are on the crystal's structure and ground state.", "The gap of a halide in r²SCAN+rVV10 is typically 25 to 35% too narrow, by our tests."], "caution": "Some of these results are doubtful; see the notes after them.", "structure": {"cell": {"a": 7.214, "c": 10.352}, "sites": [["Rb", "4d", 0, 0.5, 0.25], ["Zr", "2a", 0, 0, 0], ["Br", "4e", 0, 0, 0.2545], ["Cl", "8h", 0.2415, 0.2415, 0]], "relaxed_in": "r²SCAN+rVV10", "starting_structure": "a calculated one from the Alexandria database"}, "values": {"r²SCAN_gap_without_the_coupling_eV": 3.46, "r²SCAN_gap_with_the_coupling_eV": 3.32, "valence_top_at": "Γ", "conduction_bottom_at": "Γ", "valence_spin_splitting_meV": 0, "valence_spin_splitting_coefficient_α_eV_Å": 0, "conduction_spin_splitting_meV": 0, "conduction_spin_splitting_coefficient_α_eV_Å": 0}, "measured": ["Measured on Rb2ZrCl4Br2 (alloy, Fm-3m): optical gap 3.78 eV (optical band gap)."], "ground_state": {"method": "r²SCAN+rVV10", "program": "dft", "energy_above_hull_meV_per_atom": 3, "magnetic_order": "none"}, "notes_on_the_results": {"notes": ["Without the coupling, the conduction edge at Γ has three levels within 140 meV. With it, the second pair of levels there lies 51 meV higher than the first, and the third 183 meV higher. The closest fit to one threefold level has a split-off energy of 88 meV. That doesn't count as a value, since unrelated levels can fit an energy so far under their spread by chance.", "Without the coupling, the valence edge isn't a threefold level that lies clear of the other bands, so it gets no split-off energy.", "The remaining notes are on the crystal's structure and ground state.", "The crystal's relaxation began in space group C2/m with 9 atoms in the primitive cell, and ended within 0.03 Å of the higher symmetry of space group I4/mmm."]}, "run_times": {"this_property": ["r²SCAN single point, 2 runs (9 atoms): 8 s (48 k-points) and 12 s (5×5×5 k-mesh) on 4 vCPUs (Intel Xeon).", "r²SCAN single point with band energies (9 atoms, 48 k-points, bands at 88 k-points): 5 s on 16 vCPUs (Intel Xeon).", "r²SCAN single point with band energies (9 atoms, 48 k-points, bands at 5 k-points): 11 s on 4 vCPUs (Intel Xeon).", "r²SCAN+SOC single point with band energies (9 atoms, 48 k-points, with a search for the band edges over many further k-points): 13 s on 16 vCPUs (Intel Xeon).", "Together these used 6.9 vCPU-minutes."]}}